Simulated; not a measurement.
{"formula": "SrCa4Se5", "space_group": "C2/m", "property": "band gap", "method": {"name": "HSE06, without phonons or spin–orbit coupling, but for the values that name the coupling", "program": "dft", "known_error": "In our tests on 150 semiconductors to which it gave 1 to 4 eV, HSE06 missed the measured gap by 0.3 eV on average, and was up to about 1 eV too narrow in ionic ones."}, "notes": ["HSE06's band edges were sought on its k-mesh, at points where the ground state's bands lie at or near their edges, and where its own levels pointed to a narrower gap. So a place that symmetry doesn't fix is usually taken from those bands, and is only rough.", "The change that spin–orbit coupling makes to the gap is from HSE06 made self-consistent with it.", "In our tests on 16 gaps under 4 eV, HSE06 with the coupling was 0.2 eV narrower than measured on average, and it can be 1 eV narrower in an ionic crystal.", "Coordinates of k are in the reciprocal axes of the conventional cell."], "structure": {"cell": {"a": 14.016, "b": 4.225, "c": 10.356, "beta": 119.49}, "sites": [["Sr", "2a", 0, 0, 0], ["Ca", "4i", 0.2005, 0, 0.7968], ["Ca", "4i", 0.4012, 0, 0.5994], ["Se", "2c", 0, 0, 0.5], ["Se", "4i", 0.203, 0, 0.3069], ["Se", "4i", 0.3953, 0, 0.1047]], "relaxed_in": "r²SCAN+rVV10", "starting_structure": "a calculated one from the Alexandria database"}, "values": {"band_gap_eV": 2.97, "gap_type": "indirect", "valence_top_at": "Γ", "conduction_bottom_at": "zone-boundary point k = (1, 0, 0)", "least_direct_gap_eV": 3.56, "least_direct_gap_at": "near k = (0.7, 0, −0.1)", "band_gap_with_spin_orbit_eV": 2.83, "least_direct_gap_with_spin_orbit_eV": 3.44}, "ground_state": {"method": "r²SCAN+rVV10", "program": "dft", "energy_above_hull_meV_per_atom": 9, "band_gap_eV": 2.47, "magnetic_order": "none"}, "run_times": {"this_property": ["HSE06 single point with band energies, 2 runs (10 atoms, bands at 5 k-points): 23 s (24 k-points) and 24 s (36 k-points) on 16 vCPUs (AMD EPYC).", "r²SCAN+SOC single point with band energies (10 atoms, 30 k-points, with a search for the band edges over many further k-points): 14 s on 16 vCPUs (AMD EPYC).", "HSE06+SOC single point with band energies (10 atoms, 24 k-points, bands at 1 k-point): 2.3 min on 16 vCPUs (AMD EPYC).", "r²SCAN single point, 2 runs (10 atoms): 9 s (36 k-points) and 18 s (144 k-points) on 4 vCPUs (AMD EPYC).", "r²SCAN single point with band energies (10 atoms, 36 k-points, bands at 86 k-points): 12 s on 16 vCPUs (AMD EPYC).", "r²SCAN single point with band energies (10 atoms, 36 k-points, bands at 53 k-points): 17 s on 4 vCPUs (AMD EPYC).", "Together these used 60 vCPU-minutes."]}}